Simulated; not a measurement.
{"formula": "LaAgAu", "space_group": "P-6m2", "property": "electric field gradients and quadrupole couplings", "method": {"name": "r²SCAN", "program": "dft", "known_error": "These runs use's own PAW data, which differ from the ground state's."}, "notes": ["The gradients are for atoms at rest. Vzz is the tensor's principal value of largest size. A coupling is the size of eQVzz/h, for the isotope's tabulated quadrupole moment Q (Stone, IAEA, INDC(NDS)-0833, 2021).", "Spin–orbit coupling is left out, which can move the gradients at and beside Au. In our tests it moved some heavy elements' by next to nothing, and Bi's in Bi₂Se₃ by over half."], "caution": "Some of these results are doubtful; see the notes after them.", "structure": {"cell": {"a": 4.758, "c": 3.748}, "sites": [["La", "1a", 0, 0, 0], ["Ag", "1d", "1/3", "2/3", 0.5], ["Au", "1f", "2/3", "1/3", 0.5]], "relaxed_in": "r²SCAN", "starting_structure": "a calculated one from the Alexandria database"}, "values": {"sites": {"La": {"Vzz_1e21_V_per_m2": 3.79, "asymmetry": 0.0, "isotope": "139La", "quadrupole_coupling_size_MHz": 18.9, "highest_NQR_line_MHz": 4.04}, "Ag": {"Vzz_1e21_V_per_m2": 13.2, "asymmetry": 0.0}, "Au": {"Vzz_1e21_V_per_m2": 29.8, "asymmetry": 0.0, "Vzz_axis": "along c", "isotope": "197Au", "quadrupole_coupling_size_MHz": 394, "highest_NQR_line_MHz": 197}}}, "ground_state": {"method": "r²SCAN", "program": "dft", "energy_above_hull_meV_per_atom": 20, "magnetic_order": "none"}, "notes_on_the_results": {"notes": ["By Löwdin's projections in the DFT code, Au's d orbitals hold 9.66 electrons, and dxy + dx²−y² − (dxz + dyz)/2 − dz² is −0.02, with z along the axis of Vzz. These counts move charge from anions to cations, so they compare only between sites with like neighbours, and to about 0.03 electron. A positive imbalance makes Vzz more positive, but uneven p orbitals, which aren't counted, often outweigh it.", "The gradient at Au is less sure than the known error says. Those of linear gold(I) were 11 to 38% too small, and those of square-planar gold(III) up to 1.9 mm/s off, most of all where the measured one is near zero.", "At La and Ag, a coarser mesh of k-points may change the gradient by up to a quarter, or by 0.04 × 10²¹ V/m² where it is small.", "The remaining notes are on the crystal's structure and ground state.", "The crystal lies 20 meV per atom above another structure of this formula, one from our own calculations in space group P-62m."]}, "run_times": {"this_property": ["r²SCAN single point with electric field gradients (3 atoms, 17,280 k-points): 74 s on 4 vCPUs (Intel Xeon).", "r²SCAN single point with electric field gradients on a coarser k-mesh as a check (3 atoms, 6,358 k-points): 46 s on 4 vCPUs (Intel Xeon).", "r²SCAN single point (3 atoms, 3,528 k-points): 29 s on 4 vCPUs (Intel Xeon).", "Together these used 9.9 vCPU-minutes."]}}